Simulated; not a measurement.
{"formula": "SrAlF6", "space_group": "Fm-3m", "property": "Bader charges", "method": {"name": "r²SCAN, with Bader's analysis of the density", "program": "our DFT code", "known_error": "In our tests on over 100 crystals, our DFT code's and VASP's mean charges of an element differed by 0.01 e in the median, and by about 0.3 e at most, in perchlorates, where our DFT code's match a calculation with all the electrons."}, "notes": ["A Bader charge is not an oxidation state: in a salt it's usually smaller, and in an alloy it also counts how the atoms share the space.", "Our own script averages the atoms' charges, and gives any maximum of the density on a bond between two like atoms of a non-metal or metalloid to those atoms.", "Electrons between the atoms, as in an electride, count as an atom's unless the density has a maximum there.", "The remaining notes are on the crystal's structure and ground state.", "r²SCAN can give a metal moments that are too large, or that the real one lacks, and can choose the wrong order."], "caution": "The crystal's structure or ground state is in some doubt; see the notes after the results.", "structure": {"cell": {"a": 8.408}, "sites": [["Sr", "4a", 0, 0, 0], ["Al", "4b", 0.5, 0.5, 0.5], ["F", "24e", 0.2869, 0, 0]], "relaxed_in": "r²SCAN", "starting_structure": "a calculated one from the Alexandria database"}, "values": {"mean_charges_e": {"Sr": 1.77, "Al": 2.64, "F": -0.74}, "mean_basin_volumes_Å3": {"Sr": 17.9, "Al": 3.0, "F": 17.0}}, "ground_state": {"method": "r²SCAN", "program": "our DFT code", "energy_above_hull_meV_per_atom": 168, "magnetic_order": "ferromagnetic", "kind_of_order_is_decided_in_this_method": false}, "notes_on_the_results": {"notes": ["The basins leave out 17% of the cell, where the density is under 0.001 electrons per bohr³.", "The remaining notes are on the crystal's structure and ground state.", "The magnetic order is undecided, since the lowest states are too close to rank with confidence.", "The crystal's carriers and moments are those of holes in its anions' p bands. A functional without exact exchange spreads such holes too far, and so can a hybrid on the same symmetric structure. A real crystal would probably trap them, on single anions or in bonds between two, and not be a magnetic metal."]}, "run_times": {"this_property": ["Our DFT code, r²SCAN single point with Bader charges (8 atoms, 864 k-points, spin-polarised): 26 s on 4 vCPUs (AMD EPYC)."]}}